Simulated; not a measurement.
{"formula": "Ba3Bi2Se6", "space_group": "C2/m", "property": "orbital make-up of the electronic states", "method": {"name": "r²SCAN+rVV10, with Löwdin's projections of the states", "program": "our DFT code", "known_error": "In our tests on 61 crystals, our DFT code and VASP agreed within 0.05 eV on a centre and 1 point on a share nine times in ten, but another choice of orbitals often changes a share by 10 to 60% of itself, and typically moves a centre by 0.1 eV, or by 0.3 for an early metal's d and 0.7 for a metal's p."}, "notes": ["Our DFT code projects the states on free atoms' orbitals, made orthogonal by Löwdin's method, and our own script averages over energy, so counts and shares are approximate.", "A shell's centre is the mean energy of the middle 80% of its filled states, over all its element's atoms, and its marks are the means around their 10% and 90% points. Its count includes its share of the bonds, so a formally empty shell has one too.", "Energies are from the valence-band top, and states are counted down to −17 eV. A shell may have gaps between its marks, so its centre is a mean and needn't be a level. Weight in a distant band can pull a mark far out, and the centre too.", "The shares of the highest filled and the lowest empty state are means over any states that are degenerate with them. Those within 0.3 eV can differ, since a flatter band nearby can outweigh that state.", "The rest of the states lies in shells that aren't named, such as most elements' outer s, or in no orbital, as between the atoms. Most metals' empty p shells aren't projected on, so their neighbours' counts and shares take in part of that weight.", "The empty d shell of Ba is projected on for the shares, and not for the counts.", "The d shell of Ba is wide enough to take in part of the neighbours' states, so its weight in the filled states can be too high.", "These states are calculated without spin–orbit coupling, which would split Ba 5p, Bi 6p and Se 4p, and could mix or swap the make-up of the band edges.", "The remaining notes are on the crystal's structure and ground state.", "The ground state's band edges weren't searched for again with spin–orbit coupling, so its gap with that may be too wide. The ground state's two gaps alone don't show whether spin–orbit coupling has inverted the bands.", "Without spin–orbit coupling, the gap in r²SCAN+rVV10 of a compound of Pb, Bi or Po can be far wider than the real one, as it is in PbTe and Bi₂Te₃.", "With spin–orbit coupling a gap in r²SCAN+rVV10 is usually too narrow, unless the bands are inverted, so it needn't be nearer the real one than the gap without."], "values": {"filled_shells": {"Ba 5p": {"electrons_per_atom": 6.0, "centre_eV": -12.2, "lower_mark_eV": -13.0, "upper_mark_eV": -11.1}, "Bi 6s": {"electrons_per_atom": 2.0, "centre_eV": -10.07, "lower_mark_eV": -12.9, "upper_mark_eV": -4.2}, "Bi 6p": {"electrons_per_atom": 2.3, "centre_eV": null, "lower_mark_eV": null, "upper_mark_eV": -1.9}, "Se 4p": {"electrons_per_atom": 5.0, "centre_eV": -1.39, "lower_mark_eV": -3.4, "upper_mark_eV": -0.3}}, "shares_within_0.3_eV_of_the_valence_band_top_percent": {"Se 4p": 84, "Ba 5d": 8, "Bi 6s": 5, "Bi 6p": 1, "the rest": 3}, "shares_within_0.3_eV_of_the_conduction_band_bottom_percent": {"Bi 6p": 60, "Se 4p": 21, "Ba 5d": 5, "Bi 6s": 1, "the rest": 14}, "shares_of_the_highest_filled_state_percent": {"Se 4p": 87, "Ba 5d": 5, "Bi 6s": 4, "Bi 6p": 1, "the rest": 3}, "shares_of_the_lowest_empty_state_percent": {"Bi 6p": 61, "Se 4p": 20, "Ba 5d": 4, "Bi 6s": 1, "the rest": 14}}, "structure": {"cell": {"a": 14.861, "b": 4.388, "c": 22.179, "beta": 92.66}, "sites": [["Ba", "4i", 0.0943, 0, 0.3674], ["Ba", "4i", 0.1573, 0, 0.7623], ["Ba", "4i", 0.3656, 0, 0.0455], ["Bi", "4i", 0.1001, 0, 0.1372], ["Bi", "4i", 0.3663, 0, 0.4498], ["Se", "2a", 0, 0, 0], ["Se", "2c", 0, 0, 0.5], ["Se", "4i", 0.1896, 0, 0.2462], ["Se", "4i", 0.256, 0, 0.5797], ["Se", "4i", 0.275, 0, 0.9042], ["Se", "4i", 0.4383, 0, 0.34], ["Se", "4i", 0.4789, 0, 0.1719]], "relaxed_in": "r²SCAN+rVV10", "starting_structure": "a calculated one from the Open Quantum Materials Database"}, "ground_state": {"method": "r²SCAN+rVV10", "program": "our DFT code", "energy_above_hull_meV_per_atom": 50, "magnetic_order": "none"}, "notes_on_the_results": {"notes": ["Part of Bi 6p lies far down, among the s bands, which pull its lower mark down to −10.0 eV, and can pull its centre too, which comes out at −3.37 eV, so neither is given as a value.", "The highest energy at which Ba 5p holds most of the states is −11.66 eV, with no empty range between that and the next filled states."]}, "run_times": {"this_property": ["Our DFT code, r²SCAN+rVV10 single point with density of states, 2 runs (22 atoms, 147 k-points, 507-point k-mesh for the density of states): 3.4 to 3.5 min each on 16 vCPUs (AMD EPYC).", "Of these, the runs added for the analysis of the shells (methods run: r²SCAN+rVV10) used 56 vCPU-minutes.", "Of these, the runs added for the analysis of the band edges (methods run: r²SCAN+rVV10) used 55 vCPU-minutes.", "A calculation may also rest on runs that weren't added for it."]}}